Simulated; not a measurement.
{"formula": "TaNb2Au2", "space_group": "I4/mmm", "property": "plasma frequency and Fermi velocity", "method": {"name": "r²SCAN", "program": "The DFT code and BoltzTraP2 26.3.1", "known_error": "In our tests on 28 metals, its plasma frequencies missed the measured ones by 13% in the median and were mostly too high, most of all in the magnets Fe and FeSn, at 1.7 and 2.6 times the measured."}, "notes": ["BoltzTraP2 interpolated the bands from 525 irreducible k-points. The sums over the Fermi surface are at 300 K, without spin–orbit coupling. The plasma frequency is Drude's, unscreened. All electrons are taken to have one mean free path λ, which isn't calculated. Correlations that make electrons heavier are left out."], "values": {"plasma_frequency_eV": 4.14, "rms_fermi_velocity_1e5_m_per_s": 4.16, "resistivity_times_mean_free_path_1e-16_ohm_m2": 12.6, "lowest_plasma_frequency_eV": 3.11, "highest_plasma_frequency_eV": 4.57, "resistivity_times_mean_free_path_along_best_axis_1e-16_ohm_m2": 10.8, "resistivity_times_mean_free_path_along_worst_axis_1e-16_ohm_m2": 19.4}, "structure": {"cell": {"a": 3.395, "c": 15.317}, "sites": [["Ta", "2a", 0, 0, 0], ["Nb", "4e", 0, 0, 0.3993], ["Au", "4e", 0, 0, 0.1994]], "relaxed_in": "r²SCAN", "starting_structure": "a calculated one from the Open Quantum Materials Database"}, "ground_state": {"method": "r²SCAN", "program": "dft", "energy_above_hull_meV_per_atom": 5, "magnetic_order": "none"}, "notes_on_the_results": {"notes": ["The plasma frequency is 4.57 eV in the ab plane and 3.11 along c, with a root mean square of 4.14. On their own k-mesh, these sums have 0.67 states per eV and atom at the Fermi level.", "The resistivity times λ is 10.8 × 10⁻¹⁶ Ω m² in the ab plane and 19.4 along c, with a harmonic mean of 12.6."]}, "run_times": {"this_property": ["r²SCAN single point with band energies, 4 runs (5 atoms, 512 k-points): from 9 s (bands at 87 k-points) to 16 s (bands at 320 k-points) on 4 vCPUs (AMD EPYC), summing to 55 s.", "r²SCAN single point with band energies (5 atoms, 512 k-points, bands at 525 k-points): 13 s on 16 vCPUs (AMD EPYC).", "BoltzTraP2, band interpolation and Boltzmann transport, 3 runs (5 atoms, 5 bands): from 5 s (87 irreducible k-points) to 5 s (525 irreducible k-points) on 4 vCPUs (AMD EPYC), summing to 15 s.", "Together these used 8.1 vCPU-minutes."]}}